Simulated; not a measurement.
{"formula": "ZnNiFe4O8", "space_group": "R3m", "property": "phonon spectrum", "method": {"name": "harmonic phonons by finite displacements in r²SCAN+U", "program": "The DFT code for the forces and phonopy 4.13 for the interpolation, with our own scripts for the force constants and sums", "known_error": "In our tests of r²SCAN on magnetic insulators, mostly with a U, the highest optical frequency at Γ, without any longitudinal shift, was typically 1% from the measured one and at worst 35% (17 crystals), and the entropy, which lacks the spins' part, up to 22% too low (4)."}, "notes": ["The force constants are from frozen waves at 4 distinct wavevectors, on a superlattice that is at least 11 Å across.", "The LO–TO splitting is from Born charges and ε∞ found by perturbation theory with PBEsol+U, on the crystal as relaxed in PBEsol+U, with a U of 3.5 eV on Fe and 6.2 eV on Ni, so the longitudinal modes and the highest frequency are less sure than the rest.", "The sums over the modes are given whether or not the crystal survives to each temperature, and leave out anharmonicity, thermal expansion and the spins' part.", "The forces are those of its calculated ferrimagnetic order at 0 K.", "An instability between the calculated wavevectors could be missed, as could a weak one to a uniform strain.", "The Debye temperature is that of a Debye spectrum with the same mean frequency, and can lie far from the usual one, which rests on the sound waves.", "The dispersion's lines are in the reciprocal axes of the conventional cell, and run from Γ up to the wave that doubles the primitive cell. A point with * is interpolated, which is least sure for the lowest branches, and can make a real mode imaginary. At ζ = 0 the longitudinal modes have their shift for that direction.", "Wavevectors q are in the reciprocal axes of the conventional cell.", "The remaining notes are on the crystal's structure and ground state.", "In our tests on oxides, the gap in r²SCAN with a U missed measured ones by 0.5 eV on average, and was about as often too wide as too narrow.", "r²SCAN+U can choose the wrong magnetic order, or give one to a crystal that really has none.", "With a U, an order of the d orbitals can distort a crystal far more than it really does."], "caution": "Some of these results are doubtful; see the notes after them.", "values": {"has_imaginary_modes": false, "highest_frequency_cm-1": 664, "optical_frequencies_at_gamma_cm-1": [122, 128, 128, 169, 169, 170, 181, 181, 186, 218, 218, 313, 316, 316, 333, 333, 333, 347, 347, 356, 356, 357, 371, 373, 373, 424, 447, 462, 462, 479, 479, 520, 530, 530, 568, 572, 572, 640, 664], "frequencies_at_zone_boundary_cm-1": {"q = (0, 0, 3/2)": [62, 62, 117, 122, 122, 162, 169, 169, 194, 200, 200, 241, 241, 241, 277, 308, 308, 316, 316, 342, 342, 347, 359, 369, 369, 390, 396, 396, 457, 457, 474, 486, 486, 512, 527, 527, 560, 560, 588, 604, 646, 648], "q = (1/2, 0, 1/2)": [82, 93, 120, 122, 124, 157, 161, 165, 192, 199, 202, 239, 242, 246, 277, 307, 308, 327, 328, 338, 339, 352, 356, 378, 381, 386, 393, 400, 450, 454, 471, 475, 485, 520, 525, 527, 550, 555, 601, 604, 642, 647], "q = (0, 1/2, 1)": [95, 116, 120, 121, 164, 166, 168, 176, 180, 182, 229, 237, 248, 250, 271, 272, 311, 332, 338, 338, 342, 344, 372, 377, 378, 378, 414, 423, 434, 441, 504, 510, 513, 516, 517, 519, 537, 547, 597, 604, 628, 630]}, "dispersion_cm-1": {"(ζ, 0, 0)": {"ζ = 0": [0, 0, 0, 122, 128, 128, 169, 169, 170, 181, 181, 186, 218, 219, 313, 315, 331, 333, 333, 344, 347, 347, 356, 357, 371, 372, 373, 424, 447, 461, 462, 472, 479, 479, 520, 530, 568, 572, 572, 612, 640, 664], "ζ = 3/4*": [72, 106, 126, 127, 133, 155, 165, 168, 178, 187, 201, 218, 232, 259, 295, 304, 315, 319, 324, 344, 346, 353, 363, 366, 372, 381, 396, 407, 451, 454, 469, 490, 491, 510, 522, 527, 557, 559, 588, 617, 625, 650], "ζ = 3/2": [95, 116, 120, 121, 164, 166, 168, 176, 180, 182, 229, 237, 248, 250, 271, 272, 311, 332, 338, 338, 342, 344, 372, 377, 378, 378, 414, 423, 434, 441, 504, 510, 513, 516, 517, 519, 537, 547, 597, 604, 628, 630]}, "(ζ, ζ, 0)": {"ζ = 0": [0, 0, 0, 122, 128, 128, 169, 169, 170, 181, 181, 186, 218, 219, 313, 315, 331, 333, 333, 344, 347, 347, 356, 357, 371, 372, 373, 424, 447, 461, 462, 472, 479, 479, 520, 530, 568, 572, 572, 612, 640, 664], "ζ = 1/3*": [97, 122, 127, 133, 146, 155, 166, 171, 179, 180, 221, 228, 252, 264, 270, 284, 315, 323, 336, 342, 351, 356, 360, 363, 374, 378, 415, 421, 434, 443, 481, 493, 503, 510, 529, 535, 545, 548, 596, 615, 623, 638], "ζ = 1/2": [95, 116, 120, 121, 164, 166, 168, 176, 180, 182, 229, 237, 248, 250, 271, 272, 311, 332, 338, 338, 342, 344, 372, 377, 378, 378, 414, 423, 434, 441, 504, 510, 513, 516, 517, 519, 537, 547, 597, 604, 628, 630]}, "(0, 0, ζ)": {"ζ = 0": [0, 0, 0, 122, 128, 128, 169, 169, 171, 181, 181, 186, 218, 218, 315, 315, 333, 333, 333, 347, 347, 348, 356, 356, 371, 373, 373, 424, 447, 462, 462, 464, 479, 479, 530, 530, 568, 572, 572, 612, 640, 664], "ζ = 3/4*": [44, 44, 120, 125, 129, 129, 171, 171, 173, 181, 181, 198, 232, 232, 310, 310, 327, 331, 331, 338, 346, 346, 355, 355, 367, 388, 388, 405, 460, 460, 460, 481, 481, 486, 528, 528, 567, 567, 578, 614, 636, 660], "ζ = 3/2": [62, 62, 117, 122, 122, 162, 169, 169, 194, 200, 200, 241, 241, 241, 277, 308, 308, 316, 316, 342, 342, 347, 359, 369, 369, 390, 396, 396, 457, 457, 474, 486, 486, 512, 527, 527, 560, 560, 588, 604, 646, 648]}}, "density_of_states": {"bin_width_cm-1": 40, "percent_of_modes": [0, 1, 4, 9, 11, 4, 5, 6, 13, 10, 4, 6, 8, 8, 3, 5, 2]}, "mean_frequency_cm-1": 351, "mean_frequency_by_element_cm-1": {"Zn": 184, "Ni": 202, "Fe": 249, "O": 441}, "debye_temperature_of_the_mean_frequency_K": 673, "widest_gap_cm-1": 0, "zero_point_energy_meV_per_atom": 65.2, "vibrational_free_energy_meV_per_atom": {"50 K": 65, "100 K": 64, "200 K": 56, "298 K": 41, "600 K": -42, "1000 K": -207}, "vibrational_entropy_J_per_K_mol_atoms": {"50 K": 0.8, "100 K": 3.7, "200 K": 11.3, "298 K": 18.2, "600 K": 33.4, "1000 K": 45.6}, "isochoric_heat_capacity_J_per_K_mol_atoms": {"50 K": 2.1, "100 K": 7.0, "200 K": 15.1, "298 K": 19.3, "600 K": 23.3, "1000 K": 24.3}, "isochoric_specific_heat_at_298_K_J_per_g_K": 0.569, "mean_on_site_force_constant_N_per_m": {"Zn": 159, "Ni": 176, "Fe": 249, "O": 198}, "rms_displacement_along_one_axis_at_298_K_Å": {"Zn": 0.074, "Ni": 0.076, "Fe": 0.07, "O": 0.074}, "rms_displacement_along_one_axis_at_0_K_Å": {"Zn": 0.04, "Ni": 0.042, "Fe": 0.039, "O": 0.053}, "rms_displacement_by_axis_at_298_K_Å": {"Zn": {"c": 0.076, "perpendicular to c": 0.073}, "Ni": {"c": 0.073, "perpendicular to c": 0.077}, "Fe": {"c": 0.071, "perpendicular to c": 0.07}, "O": {"c": 0.075, "perpendicular to c": 0.073}}}, "structure": {"cell": {"a": 5.955, "c": 14.742}, "sites": [["Zn", "3a", 0, 0, 0], ["Ni", "3a", 0, 0, 0.2526], ["Fe", "3a", 0, 0, 0.6242], ["Fe", "9b", 0.167, 0.833, 0.4586], ["O", "3a", 0, 0, 0.3871], ["O", "3a", 0, 0, 0.8654], ["O", "9b", 0.1532, 0.8468, 0.7109], ["O", "9b", 0.1782, 0.8218, 0.2043]], "relaxed_in": "r²SCAN+U (U = 2.4 eV on Ni and 2.5 eV on Fe)", "starting_structure": "a calculated one from the Materials Project"}, "ground_state": {"method": "r²SCAN+U", "program": "dft", "energy_above_hull_meV_per_atom": 61, "magnetic_order": "ferrimagnetic"}, "notes_on_the_results": {"notes": ["The optical frequencies at Γ are without the shift of the longitudinal modes, which takes none above the highest.", "The zone's boundary is listed only where a wave doubles the cell. The softest mode there has 52% of its kinetic energy on Fe, 27% on O and 17% on Ni, and moves the atoms mostly perpendicular to c. O moves furthest.", "The spectrum has no gap wider than 6 cm⁻¹.", "Its d or f orbitals are ordered, and how its modes split depends on which of their states the search found.", "The remaining notes are on the crystal's structure and ground state.", "The crystal's structure is within 0.1 Å of space group F-43m.", "The crystal's relaxation began in space group F-43m with 14 atoms in the primitive cell, and didn't keep that symmetry.", "Another structure of this formula, one from the Materials Project in space group R3m, lies 54 meV per atom below the crystal.", "In rougher runs, whose k-points may differ, another magnetic order lies only 1.6 meV per Ni or Fe atom above the one that is given, and has a gap in r²SCAN+U that is about 0.4 eV wider."]}, "run_times": {"this_property": ["r²SCAN+U single point (14 atoms, 6×6×6 k-mesh, spin-polarised): 37 s on 4 vCPUs (Intel Xeon).", "r²SCAN+U single point, 83 runs (spin-polarised): from 24 s (14 atoms, 6×6×6 k-mesh) to 4.2 min (28 atoms, 108 k-points) on 16 vCPUs, summing to 2.6 h.", "PBEsol+U single point, 5 runs (14 atoms, spin-polarised): from 5 s (50 k-points, light settings) to 35 s (400 k-points) on 4 vCPUs, summing to 69 s.", "PBEsol+U search for the lowest filling of the orbitals, 2 runs (14 atoms, 16 k-points, spin-polarised, light settings): 3 to 60 s each on 4 vCPUs.", "PBEsol+U relaxation, 2 runs (14 atoms, spin-polarised): 13 s (320 k-points, 2 steps) and 14 s (5×5×5 k-mesh, 6 steps) on 16 vCPUs (Intel Xeon).", "PBEsol+U single point with band energies (14 atoms, 320 k-points, bands at 102 k-points, spin-polarised): 14 s on 16 vCPUs (AMD EPYC).", "PBEsol+U single point with band energies (14 atoms, 320 k-points, bands at 3 k-points, spin-polarised): 17 s on 4 vCPUs (AMD EPYC).", "PBEsol+U DFPT permittivity and Born charges with their ground state (14 atoms, 100 k-points, 144-point k-mesh for the field's response in a reduced basis, spin-polarised): 2.8 min on 16 vCPUs (Intel Xeon).", "phonopy, phonon spectrum and thermal properties from given force constants (14 atoms): 5 s on 4 vCPUs (AMD EPYC).", "phonopy, phonon density of states from given force constants (14 atoms): 3 s on 4 vCPUs (AMD EPYC).", "phonopy, phonon dispersion from given force constants (14 atoms): 2 s on 4 vCPUs (AMD EPYC).", "Together these used 42 vCPU-hours."]}}